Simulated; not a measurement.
{"formula": "Na4AuTl", "space_group": "Fmmm", "property": "surface energy and work function", "of": {"face": "(0 1 0)", "termination": "half a plane of Na2Tl2, with 3 Na at 1.64 Å beneath it as cut"}, "method": {"name": "r²SCAN on a slab", "program": "dft", "known_error": "In our r²SCAN tests, work functions were 0.2 eV too low on average and up to 0.7 (37 faces of 16 crystals), and five elements' mean surface energies within 21% of measurement; compounds' are untested."}, "notes": ["The surface stress is rough: in our test on one face of a metal, it went from 0.8 to 1.9 N/m with the mesh and the thickness.", "The cut leaves half of one plane on each side, and a face that ends in a whole plane can have very different values.", "The cut breaks 18.8 Na–Tl (3.53 to 3.69 Å), 17.2 Na–Na (3.24 to 3.64 Å), 6.3 Na–Au (3.01 Å) and 1.6 Tl–Tl (3.06 Å) bonds per nm², for the two new faces together.", "The slab is bare and stoichiometric. A learned potential (PET-OMat) chose its cut and starting positions, from which r²SCAN relaxed it, with its middle held. A reconstruction may have been missed, and no other thickness was tried.", "The values leave out spin–orbit coupling."], "values": {"surface_energy_J_per_m2": 0.5, "work_function_eV": 2.8, "tensile_surface_stress_averaged_over_directions_N_per_m": 0.0, "outer_atoms_move_out_from_slab_middle_A": {"Na": 0.01, "Tl": -0.77}}, "structure": {"cell": {"a": 5.485, "b": 9.877, "c": 23.288}, "sites": [["Na", "8h", 0, 0.164, 0], ["Na", "8i", 0, 0, 0.2949], ["Na", "16m", 0, 0.1676, 0.138], ["Au", "8f", 0.25, 0.25, 0.25], ["Tl", "8i", 0, 0, 0.4343]], "relaxed_in": "r²SCAN", "starting_structure": "a calculated one from the Materials Project", "slab": {"atoms": 36, "thickness_A": 14.8, "surface_cell": {"a": 5.48, "b": 11.96, "gamma": 103.3}}}, "ground_state": {"method": "r²SCAN", "program": "dft", "energy_above_hull_meV_per_atom": 1, "magnetic_order": "none"}, "notes_on_the_results": {"notes": ["Another cut of this face gives 0.45 J/m², as the mean of its two sides.", "Another cut of this face gives 0.37 J/m², as the mean of its two sides."]}, "run_times": {"this_property": ["The learned potential PET-OMat, first guess at the structure, which DFT may not use (12 atoms): 15 s on 4 vCPUs (AMD EPYC).", "The learned potential PET-OMat, screening and relaxations of candidate slabs, 3 runs (at most 112 atoms): from 37 s (1 face) to 7.2 min (13 faces) on 16 vCPUs, summing to 9.3 min.", "r²SCAN relaxation in a fixed cell, 7 runs (cell with vacuum): from 13 s (12 atoms, 49 k-points, 4 steps) to 10 min (72 atoms, 16 k-points, 5 steps) on 16 vCPUs, summing to 14 min.", "r²SCAN single point, 11 runs: from 13 s (12 atoms, 100 k-points, cell with vacuum) to 3.6 min (72 atoms, 25 k-points, cell with vacuum) on 16 vCPUs, summing to 12 min.", "r²SCAN single point (12 atoms, 100 k-points, cell with vacuum): 35 s on 4 vCPUs (AMD EPYC).", "Together these used 9.5 vCPU-hours.", "These runs were for 7 cuts of its faces together."]}}